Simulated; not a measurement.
{"formula": "Cu2ZnSnSeS3", "space_group": "P1", "property": "lattice thermal conductivity", "of": {"temperature_K": 300}, "method": {"name": "the phonons' Boltzmann equation with three-phonon, four-phonon and isotope scattering, and wave-like tunnelling between branches, on forces from r²SCAN", "program": "The DFT code, phono3py 4.13 and FourPhonon 1.3, with our own scripts for the force constants", "known_error": "In our test of r²SCAN near 300 K on 44 crystals that are bonded in three dimensions, it lay typically 13% above single crystals' measured values and 50% above polycrystals', and one in ten was off by a factor of 2."}, "notes": ["Se and S are ordered here on sites with like surroundings, over which a real sample may mix them at random. The conductivity is the ordered model's. Scattering by disorder is left out, so the disordered alloy's may be several times lower, above all where it mixes unlike masses.", "The conductivity is a mean over directions, for the perfect lattice as it is at 0 K, whether or not that survives to this temperature.", "The force constants were fitted to the forces in 296 randomly displaced supercells, with Born charges found by perturbation theory with r²SCAN.", "The strongest bonds set the cubic forces' share, which says little of a loosely held atom.", "The carriers' medians are weighted by the heat that each mode carries, and that of the free path needn't be the product of the other two. These medians follow whichever modes still carry the heat, so more scattering can raise them.", "Branches are counted from the lowest at each wavevector.", "The phonons' mesh has 1,521 wavevectors, and a listed mode's share of the heat is that of all its equivalent wavevectors together. The modes nearest Γ also stand for the longer waves that the mesh misses, so their shares, and those of the lowest frequencies, depend on the mesh. The four-phonon rates are sampled at random, so the lifetime and share of a mode that is scattered mostly that way can be far off.", "Tunnelling between branches is in the conductivity, and is left out of the shares of the heat and of the medians.", "An element's sites are numbered in the order in which the structure lists them.", "Wavevectors q are in the reciprocal axes of the conventional cell.", "The values leave out spin–orbit coupling.", "The remaining notes are on the crystal's structure and ground state.", "r²SCAN puts Cu's and Ag's filled d levels too high, so such a compound's gap is typically 0.6 to 1.1 eV too narrow, and can close."], "structure": {"cell": {"a": 5.484, "b": 5.479, "c": 6.722, "alpha": 114.16, "beta": 114.22, "gamma": 89.84}, "sites": [["Cu", "1a", 0, 0, 0], ["Cu", "1a", 0.2061, 0.736, 0.4715], ["Zn", "1a", 0.4732, 0.5179, 0.9916], ["Sn", "1a", 0.7311, 0.2601, 0.4845], ["Se", "1a", 0.5979, 0.1151, 0.7468], ["S", "1a", 0.1143, 0.6496, 0.7428], ["S", "1a", 0.3364, 0.3847, 0.2277], ["S", "1a", 0.8604, 0.8702, 0.2272]], "relaxed_in": "r²SCAN", "starting_structure": "a calculated one from the Materials Project"}, "values": {"conductivity_W_per_m_K": 7.9, "conductivity_by_axis_W_per_m_K": {"a": 8.2, "b": 7.4, "c": 8.1}, "principal_conductivities_W_per_m_K": [7.4, 7.9, 8.4], "isotopically_pure_conductivity_W_per_m_K": 8.0, "conductivity_in_100_nm_grains_W_per_m_K": 3.1, "conductivity_by_axis_within_one_100_nm_grain_W_per_m_K": {"a": 3.2, "b": 3.0, "c": 3.1}, "frequency_below_which_heat_is_carried_in_100_nm_grains_cm-1": {"50%": 48, "90%": 90}, "percent_of_heat_by_the_lowest_three_branches_in_100_nm_grains": 81, "lattice_thermal_diffusivity_mm2_per_s": 4.2, "isochoric_heat_capacity_MJ_per_m3_K": 1.86, "heat_carriers": {"median_free_path_nm": 220, "median_speed_km_per_s": 2.6, "median_lifetime_ps": 79, "percent_of_heat_capacity_that_carries_half_the_heat": 0.35}, "frequency_below_which_heat_is_carried_cm-1": {"50%": 32, "90%": 61}, "percent_of_heat_by_frequency_cm-1": {"0 to 20": 18, "20 to 30": 24, "30 to 40": 20, "40 to 50": 17, "50 to 60": 11, "60 to 70": 3, "70 to 80": 2, "80 to 90": 2, "over 90": 4}, "percent_of_heat_by_branch": {"1": 37, "2": 30, "3": 25, "4": 1, "5": 1, "6": 1, "7 to 24": 5}, "modes_that_carry_the_most_heat": [{"branch": 3, "at": "q = (1/13, 0, −1/13)", "equivalent_wavevectors": 2, "frequency_cm-1": 25, "speed_km_per_s": 4.8, "lifetime_ps": 210, "percent_of_heat": 3.5}, {"branch": 3, "at": "q = (0, 1/13, 0)", "equivalent_wavevectors": 2, "frequency_cm-1": 25, "speed_km_per_s": 4.7, "lifetime_ps": 200, "percent_of_heat": 3.3}, {"branch": 1, "at": "q = (1/13, 0, −1/13)", "equivalent_wavevectors": 2, "frequency_cm-1": 12, "speed_km_per_s": 2.8, "lifetime_ps": 400, "percent_of_heat": 2.3}, {"branch": 1, "at": "q = (0, 1/13, 0)", "equivalent_wavevectors": 2, "frequency_cm-1": 12, "speed_km_per_s": 2.8, "lifetime_ps": 390, "percent_of_heat": 2.2}, {"branch": 3, "at": "q = (0, 1/13, −1/9)", "equivalent_wavevectors": 2, "frequency_cm-1": 31, "speed_km_per_s": 4.7, "lifetime_ps": 120, "percent_of_heat": 2.2}, {"branch": 3, "at": "q = (1/13, 0, 4/117)", "equivalent_wavevectors": 2, "frequency_cm-1": 31, "speed_km_per_s": 4.7, "lifetime_ps": 120, "percent_of_heat": 2.1}, {"branch": 3, "at": "q = (0, 0, 1/9)", "equivalent_wavevectors": 2, "frequency_cm-1": 30, "speed_km_per_s": 4.4, "lifetime_ps": 130, "percent_of_heat": 1.9}, {"branch": 3, "at": "q = (1/13, 1/13, −1/13)", "equivalent_wavevectors": 2, "frequency_cm-1": 32, "speed_km_per_s": 4.7, "lifetime_ps": 120, "percent_of_heat": 1.9}], "heat_capacity_weighted_anharmonic_linewidth_percent_of_frequency": 2.4, "cubic_forces_at_classical_thermal_displacements_percent_of_harmonic": 22, "four_phonon_percent_of_heat_carrying_phonons_scattering": 16, "tunnelling_percent_of_conductivity": 1}, "ground_state": {"method": "r²SCAN", "program": "dft", "energy_above_hull_meV_per_atom": 13, "magnetic_order": "none"}, "notes_on_the_results": {"notes": ["The direction of the lowest principal value lies 13° from b.", "The conductivity would be 19% higher without four-phonon scattering, and unchanged in the relaxation-time approximation.", "Our own correction for the longest sound waves, which phono3py's mesh samples poorly, gives 16% of the conductivity.", "The grains' walls are taken to scatter every phonon. The conductivity in grains includes 0.11 W/(m K) of tunnelling, which was calculated again with the walls' scattering added to the modes' widths. The values by axis within one grain include tunnelling.", "By the fitted force constants, the lowest optical mode at Γ is 71 cm⁻¹, with 62% of its kinetic energy on Cu (32% on Cu1 and 29% on Cu2) and 11% on Se; and the lowest mode of the waves that double the cell, at q = (1/2, 1/2, 0), is 56 cm⁻¹, with 28% of its kinetic energy on Sn, 23% on Cu (20% on Cu1), 22% on Se, 16% on Zn and 11% on S. A mode can be low because its atoms are heavy, so these shares needn't show which atom is held most loosely.", "A separate calculation of its harmonic spectrum, by frozen waves, found no imaginary mode at its own wavevectors."]}, "run_times": {"this_property": ["Drawing of randomly displaced supercells: 2 s on 4 vCPUs (AMD EPYC).", "r²SCAN single point, 300 runs: from 9 s (24 atoms, 32 k-points) to 59 s (40 atoms, 4×4×4 k-mesh) on 16 vCPUs, summing to 2.0 h.", "r²SCAN DFPT permittivity and Born charges with their ground state (8 atoms, 294 k-points, further k-points of its own for the field's response): 3.7 min on 16 vCPUs (AMD EPYC).", "phono3py and FourPhonon, phonon Boltzmann transport with three-phonon scattering and randomly sampled four-phonon processes, after a fit of force constants to given forces (8 atoms, 1,521 three-phonon q-points): 15 min on 16 vCPUs (AMD EPYC).", "Together these used 38 vCPU-hours."]}}